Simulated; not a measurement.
{"formula": "AgBiW2O8", "space_group": "I-4", "property": "infrared spectrum", "method": {"name": "r²SCAN, from the harmonic vibrations at Γ and the Born charges", "program": "dft", "known_error": "In our tests of r²SCAN on 200 measured infrared and Raman lines of 41 crystals, half of the frequencies were within 1.6% and nine in ten within 7%, soft ones worst, but no intensity was compared with a measurement."}, "notes": ["By symmetry, the optical modes are 6A, seen in Raman spectra alone; and 9B + 9E, seen in both Raman and infrared spectra.", "Only a few kinds of bond are examined in naming a mode's motion, so it may also stretch others.", "The lines are at their harmonic, transverse frequencies. Stability away from Γ wasn't calculated. Intensities are areas, averaged over directions and for a mole of the formula as it's written. A relative one has the largest as 100, and is null where symmetry forbids the line. Brackets give the direction of the field that is absorbed. Only the main shares of the kinetic energy are given.", "The values leave out spin–orbit coupling.", "The remaining notes are on the crystal's structure and ground state.", "r²SCAN puts Cu's and Ag's filled d levels too high, so such a compound's gap is typically 0.8 to 1.5 eV too narrow, and can close.", "With spin–orbit coupling a gap in r²SCAN is usually too narrow, so it needn't be nearer the real one than the gap without."], "structure": {"cell": {"a": 5.311, "c": 11.467}, "sites": [["Ag", "2a", 0, 0, 0], ["Bi", "2c", 0, 0.5, 0.25], ["W", "2b", 0, 0, 0.5], ["W", "2d", 0, 0.5, 0.75], ["O", "8g", 0.1457, 0.237, 0.4116], ["O", "8g", 0.1592, 0.7371, 0.8331]], "relaxed_in": "r²SCAN", "starting_structure": "a calculated one from the Open Quantum Materials Database"}, "values": {"infrared_active_lines": 18, "strongest_line_cm-1": 732, "its_intensity_km_per_mol": 4023, "total_intensity_km_per_mol": 11694, "highest_polar_longitudinal_frequency_cm-1": 874, "lines": [{"frequency_cm-1": 54, "symmetry": "B (∥ c)", "relative_intensity": 7, "raman_active": true, "kinetic_energy": "W 50%, Bi 29%, O 17%", "motion": "shifts WO₄ groups"}, {"frequency_cm-1": 59, "symmetry": "E (⊥ c)", "relative_intensity": 11, "raman_active": true, "kinetic_energy": "Bi 54%, O 18%, W 17%"}, {"frequency_cm-1": 71, "symmetry": "B (∥ c)", "relative_intensity": 1, "raman_active": true, "kinetic_energy": "W 45%, Bi 42%"}, {"frequency_cm-1": 89, "symmetry": "E (⊥ c)", "relative_intensity": 7, "raman_active": true, "kinetic_energy": "Ag 63%, W 24%"}, {"frequency_cm-1": 110, "symmetry": "B (∥ c)", "relative_intensity": 0, "raman_active": true, "kinetic_energy": "Ag 75%, W 19%"}, {"frequency_cm-1": 114, "symmetry": "E (⊥ c)", "relative_intensity": 1, "raman_active": true, "kinetic_energy": "W 66%, O 20%", "motion": "shifts WO₄ groups"}, {"frequency_cm-1": 126, "symmetry": "E (⊥ c)", "relative_intensity": 6, "raman_active": true, "kinetic_energy": "O 85%", "motion": "turns WO₄ groups"}, {"frequency_cm-1": 198, "symmetry": "A", "relative_intensity": null, "raman_active": true, "kinetic_energy": "O 100%", "motion": "turns WO₄ groups"}, {"frequency_cm-1": 214, "symmetry": "B (∥ c)", "relative_intensity": 11, "raman_active": true, "kinetic_energy": "O 87%", "motion": "bends WO₄ groups"}, {"frequency_cm-1": 232, "symmetry": "E (⊥ c)", "relative_intensity": 10, "raman_active": true, "kinetic_energy": "O 93%", "motion": "turns WO₄ groups"}, {"frequency_cm-1": 246, "symmetry": "A", "relative_intensity": null, "raman_active": true, "kinetic_energy": "O 100%", "motion": "turns WO₄ groups"}, {"frequency_cm-1": 281, "symmetry": "E (⊥ c)", "relative_intensity": 12, "raman_active": true, "kinetic_energy": "O 89%", "motion": "bends WO₄ groups"}, {"frequency_cm-1": 314, "symmetry": "B (∥ c)", "relative_intensity": 0, "raman_active": true, "kinetic_energy": "O 100%", "motion": "bends WO₄ groups"}, {"frequency_cm-1": 325, "symmetry": "A", "relative_intensity": null, "raman_active": true, "kinetic_energy": "O 100%", "motion": "bends WO₄ groups"}, {"frequency_cm-1": 376, "symmetry": "B (∥ c)", "relative_intensity": 2, "raman_active": true, "kinetic_energy": "O 98%", "motion": "bends WO₄ groups"}, {"frequency_cm-1": 384, "symmetry": "E (⊥ c)", "relative_intensity": 0, "raman_active": true, "kinetic_energy": "O 97%", "motion": "bends WO₄ groups"}, {"frequency_cm-1": 405, "symmetry": "B (∥ c)", "relative_intensity": 3, "raman_active": true, "kinetic_energy": "O 97%", "motion": "bends WO₄ groups"}, {"frequency_cm-1": 424, "symmetry": "A", "relative_intensity": null, "raman_active": true, "kinetic_energy": "O 100%", "motion": "bends WO₄ groups"}, {"frequency_cm-1": 732, "symmetry": "E (⊥ c)", "relative_intensity": 100, "raman_active": true, "kinetic_energy": "O 86%", "motion": "stretches W–O antisymmetrically"}, {"frequency_cm-1": 742, "symmetry": "B (∥ c)", "relative_intensity": 59, "raman_active": true, "kinetic_energy": "O 88%", "motion": "stretches W–O antisymmetrically"}, {"frequency_cm-1": 766, "symmetry": "E (⊥ c)", "relative_intensity": 55, "raman_active": true, "kinetic_energy": "O 88%", "motion": "stretches W–O antisymmetrically"}, {"frequency_cm-1": 784, "symmetry": "B (∥ c)", "relative_intensity": 4, "raman_active": true, "kinetic_energy": "O 88%", "motion": "stretches W–O antisymmetrically"}, {"frequency_cm-1": 902, "symmetry": "A", "relative_intensity": null, "raman_active": true, "kinetic_energy": "O 100%", "motion": "stretches W–O symmetrically"}, {"frequency_cm-1": 906, "symmetry": "A", "relative_intensity": null, "raman_active": true, "kinetic_energy": "O 100%", "motion": "stretches W–O symmetrically"}]}, "ground_state": {"method": "r²SCAN", "program": "dft", "energy_above_hull_meV_per_atom": 11, "magnetic_order": "none"}, "notes_on_the_results": {"notes": ["The Born charges, as means over directions and each element's atoms, are 1.43 for Ag, 5.80 for Bi, 5.19 for W and −2.20 for O. A line's dipole needn't follow from the mean Born charges, since their principal values run from 4.04 to 5.99 for W and from −4.33 to −0.94 for O.", "The remaining notes are on the crystal's structure and ground state.", "The crystal lies 11 meV per atom above another structure of this formula, one from the Materials Project in space group C2/m."]}, "run_times": {"this_property": ["r²SCAN DFPT Γ-point phonons, permittivity and Born charges with their ground state (12 atoms, 5×5×5 k-mesh, further k-points of its own for the field's response): 84 s on 16 vCPUs (Intel Xeon)."]}}